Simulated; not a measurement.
{"series": "Wet etching of Ge(SiH₃)₃–H, with 3 further water molecules", "what_changes": "the etchant", "about": "These values are gathered from the members' own records, and the series may have further members that aren't given here. A pair of members is compared in the methods that have both. The methods disagree on it if two put it in opposite orders, each by more than any stated margin, and it's otherwise too close to tell if one is within that margin. Signs are counted likewise. A percentage is null where the mean size is within the margin. Agreement between methods doesn't show that they're right.", "quantities": [{"quantity": "the free-energy barrier at 25 °C, in kJ/mol, as the largest rise from the separate reactants, their complex or an intermediate", "methods_and_checks": ["Each cluster is a free molecule, whose name gives the bond that breaks after a dash, or as atoms 1 and 2 of its SMILES, and one step's rate isn't a film's etch rate. The functionals' values are def2-TZVPD single points by PySCF 2.15.1, in SMD water unless another continuum is named, on B3LYP-D4's structures, which a learned potential proposed, and with B3LYP-D4's vibrations. Any CCSD(T) is Psi4 1.11's DLPNO, with MP2's correction to the basis limit and ωB97M-V's solvation. The separate reactants are the cluster alone, and the etchant with its waters, each at 1 mol/L but for water, which is pure. Every method's barrier is along the path whose top is the lowest found by ωB97M-V, though it may start from a minimum beside that path, and every method's highest free energy is on that same path, which needn't be the lowest by the other methods. These calculations missed their check against measurements. ωB97M-V's barriers are 13 kJ/mol (17%) off on average for molecules in water, and order 49 of 53 clearly different pairs rightly, but its differences are about as far off as the measured ones are large. Against films' etch rates it's 27 kJ/mol (30%) off for Si, Ge and their compounds, and 44 (54%) too low for metals' oxides. It orders only 24 of 35 clear pairs of films rightly, and wrongly makes nitride faster than silica in dilute HF, and Ge slower than Si in H₂O₂.", {"for": ["OH⁻", "H₃O⁺ (hydrolysis)", "water, helped by H₃PO₄", "water, helped by NH₃", "OH⁻ with N(CH₃)₄⁺"], "about": "Water's own path also runs in such a bath, so a barrier above water's doesn't mean that this etchant slows the step."}, {"for": ["HF with H₃O⁺", "F⁻ with NH₄⁺", "HF₂⁻ with NH₄⁺", "OH⁻ with N(CH₃)₄⁺", "H₂O₂ with HF, as an oxidant", "H₂O₂ with F⁻, as an oxidant", "H₂O₂ with NH₃, as an oxidant", "H₂O₂ with HCl, as an oxidant", "peracetic acid with HF, as an oxidant", "H₂SO₅, as an oxidant"], "about": "The etchant's parts start together, and the cost of bringing them together from a dilute bath is left out."}, {"for": ["H₂O₂, as an oxidant", "HO₂⁻, as an oxidant", "peracetic acid, as an oxidant", "H₂O₂ with HF, as an oxidant", "H₂O₂ with F⁻, as an oxidant", "H₂O₂ with NH₃, as an oxidant", "H₂O₂ with HCl, as an oxidant", "peracetic acid with HF, as an oxidant", "H₂SO₅, as an oxidant"], "about": "In our oxidations by peroxides, ωB97M-V is on average 14 kJ/mol (about 12% of the barrier) above CCSD(T) at 100 highest saddles whose O–O is over 1.7 Å, by up to 49, but on average level with it at 292 shorter ones. So a barrier with a long O–O is probably too high, and its choice between two mechanisms with unlike O–O lengths is unreliable."}, {"for": ["H₂O₂, as an oxidant", "HO₂⁻, as an oxidant", "peracetic acid, as an oxidant", "H₂O₂ with HF, as an oxidant", "H₂O₂ with F⁻, as an oxidant", "H₂O₂ with NH₃, as an oxidant", "H₂O₂ with HCl, as an oxidant", "peracetic acid with HF, as an oxidant", "H₂SO₅, as an oxidant", "ClO⁻, as an oxidant"], "about": "The products' complex is the lowest oxidised form that was found, which may lie further steps beyond the last saddle."}, {"for": ["ClO⁻, as an oxidant"], "about": "The search sought only the transfer of the oxidant's O, and not of its Cl, which may be much faster."}], "members": [{"member": "water", "note": "Direct.", "ωB97M-V": 196.5, "PBE0-D3(BJ)": 187.9, "r²SCAN-D4": 181.5, "LC-ωPBE-D3(BJ)": 199.3, "CCSD(T)": 216.3, "ωB97M-V in C-PCM": 219.5}, {"member": "OH⁻", "note": "Direct.", "ωB97M-V": 125.5, "PBE0-D3(BJ)": 119.3, "r²SCAN-D4": 113.0, "LC-ωPBE-D3(BJ)": 130.2, "ωB97M-V in C-PCM": 128.5}, {"member": "H₃O⁺ (hydrolysis)", "note": "Direct.", "ωB97M-V": 151.1, "PBE0-D3(BJ)": 149.3, "r²SCAN-D4": 142.3, "LC-ωPBE-D3(BJ)": 156.5, "ωB97M-V in C-PCM": 152.8}, {"member": "HF", "note": "Direct.", "ωB97M-V": 149.2, "PBE0-D3(BJ)": 146.0, "r²SCAN-D4": 134.9, "LC-ωPBE-D3(BJ)": 151.3, "CCSD(T)": 168.4, "ωB97M-V in C-PCM": 166.5}, {"member": "F⁻", "note": "Direct. Its record lists a doubt.", "ωB97M-V": 183.2, "PBE0-D3(BJ)": 188.0, "r²SCAN-D4": 180.9, "LC-ωPBE-D3(BJ)": 195.7, "ωB97M-V in C-PCM": 184.7}, {"member": "HF₂⁻", "note": "Direct.", "ωB97M-V": 148.7, "PBE0-D3(BJ)": 148.3, "r²SCAN-D4": 133.4, "LC-ωPBE-D3(BJ)": 157.7, "ωB97M-V in C-PCM": 149.1}, {"member": "HF with H₃O⁺", "note": "Direct. Its zero leaves out the coming together of HF and H₃O⁺ from a dilute bath, whose free energy is +21 kJ/mol by ωB97M-V at 1 mol/L, from three waters round each.", "ωB97M-V": 141.3, "PBE0-D3(BJ)": 141.4, "r²SCAN-D4": 130.8, "LC-ωPBE-D3(BJ)": 147.0, "ωB97M-V in C-PCM": 149.0}, {"member": "F⁻ with NH₄⁺", "note": "Direct. Its zero leaves out the coming together of F⁻ and NH₄⁺ from a dilute bath, whose free energy is −6 kJ/mol by ωB97M-V at 1 mol/L, from three waters round each.", "ωB97M-V": 164.3, "PBE0-D3(BJ)": 158.1, "r²SCAN-D4": 148.7, "LC-ωPBE-D3(BJ)": 173.3, "ωB97M-V in C-PCM": 163.0}, {"member": "HF₂⁻ with NH₄⁺", "note": "Direct. Its zero leaves out the coming together of HF₂⁻ and NH₄⁺ from a dilute bath, whose free energy is +11 kJ/mol by ωB97M-V at 1 mol/L, from three waters round each.", "ωB97M-V": 135.4, "PBE0-D3(BJ)": 136.7, "r²SCAN-D4": 125.0, "LC-ωPBE-D3(BJ)": 139.4, "ωB97M-V in C-PCM": 143.8}, {"member": "water, helped by H₃PO₄", "note": "Direct.", "ωB97M-V": 150.2, "PBE0-D3(BJ)": 147.5, "r²SCAN-D4": 140.6, "LC-ωPBE-D3(BJ)": 152.6, "ωB97M-V in C-PCM": 152.9}, {"member": "water, helped by NH₃", "note": "Direct.", "ωB97M-V": 147.7, "PBE0-D3(BJ)": 134.0, "r²SCAN-D4": 126.3, "LC-ωPBE-D3(BJ)": 144.9, "ωB97M-V in C-PCM": 155.7}, {"member": "OH⁻ with N(CH₃)₄⁺", "note": "Direct. Its zero leaves out the coming together of C₄H₁₂N⁺ and OH⁻ from a dilute bath, whose free energy is +6 kJ/mol by ωB97M-V at 1 mol/L, from three waters round each. Its record lists a doubt.", "ωB97M-V": 117.5, "PBE0-D3(BJ)": 121.8, "r²SCAN-D4": 120.5, "LC-ωPBE-D3(BJ)": 126.5, "ωB97M-V in C-PCM": 120.3}, {"member": "NH₂O⁻", "note": "Associative.", "ωB97M-V": 134.0, "PBE0-D3(BJ)": 132.5, "r²SCAN-D4": 122.1, "LC-ωPBE-D3(BJ)": 139.8, "ωB97M-V in C-PCM": 135.7}, {"member": "H₂O₂, as an oxidant", "note": "Oxidation in one step. Its record lists a doubt.", "ωB97M-V": 161.7, "PBE0-D3(BJ)": 125.0, "r²SCAN-D4": 86.3, "LC-ωPBE-D3(BJ)": 183.8, "ωB97M-V in C-PCM": 166.6}, {"member": "HO₂⁻, as an oxidant", "note": "Oxidation in one step.", "ωB97M-V": 139.8, "PBE0-D3(BJ)": 114.1, "r²SCAN-D4": 77.7, "LC-ωPBE-D3(BJ)": 166.0, "ωB97M-V in C-PCM": 145.0}, {"member": "peracetic acid, as an oxidant", "note": "Oxidation in one step. Its record lists a doubt.", "ωB97M-V": 127.0, "PBE0-D3(BJ)": 97.9, "r²SCAN-D4": 65.3, "LC-ωPBE-D3(BJ)": 145.0, "ωB97M-V in C-PCM": 138.6}, {"member": "H₂O₂ with HF, as an oxidant", "note": "Oxidation in one step. Its zero leaves out the coming together of HF and H₂O₂ from a dilute bath, whose free energy is +10 kJ/mol by ωB97M-V at 1 mol/L, from three waters round each. Its record lists a doubt.", "ωB97M-V": 146.5, "PBE0-D3(BJ)": 114.5, "r²SCAN-D4": 78.7, "LC-ωPBE-D3(BJ)": 165.0, "ωB97M-V in C-PCM": 154.2}, {"member": "H₂O₂ with F⁻, as an oxidant", "note": "Oxidation in one step. Its zero leaves out the coming together of F⁻ and H₂O₂ from a dilute bath, whose free energy is −6 kJ/mol by ωB97M-V at 1 mol/L, from three waters round each. Its record lists a doubt.", "ωB97M-V": 173.4, "PBE0-D3(BJ)": 140.1, "r²SCAN-D4": 98.5, "LC-ωPBE-D3(BJ)": 200.9, "ωB97M-V in C-PCM": 173.6}, {"member": "H₂O₂ with NH₃, as an oxidant", "note": "Oxidation in one step. Its zero leaves out the coming together of NH₃ and H₂O₂ from a dilute bath, whose free energy is +3 kJ/mol by ωB97M-V at 1 mol/L, from three waters round each. Its record lists a doubt.", "ωB97M-V": 152.2, "PBE0-D3(BJ)": 122.9, "r²SCAN-D4": 88.1, "LC-ωPBE-D3(BJ)": 171.8, "ωB97M-V in C-PCM": 166.9}, {"member": "H₂O₂ with HCl, as an oxidant", "note": "Oxidation in one step. Its zero leaves out the coming together of Cl⁻, H₃O⁺ and H₂O₂ from a dilute bath, whose free energy is +42 kJ/mol by ωB97M-V at 1 mol/L, from three waters round each.", "ωB97M-V": 125.2, "PBE0-D3(BJ)": 105.1, "r²SCAN-D4": 75.3, "LC-ωPBE-D3(BJ)": 144.7, "ωB97M-V in C-PCM": 125.7}, {"member": "peracetic acid with HF, as an oxidant", "note": "Oxidation in one step. Its zero leaves out the coming together of C₂H₄O₃ and HF from a dilute bath, whose free energy is +7 kJ/mol by ωB97M-V at 1 mol/L, from three waters round each. Its record lists a doubt.", "ωB97M-V": 127.3, "PBE0-D3(BJ)": 97.6, "r²SCAN-D4": 63.6, "LC-ωPBE-D3(BJ)": 145.3, "ωB97M-V in C-PCM": 137.4}, {"member": "H₂SO₅, as an oxidant", "note": "Oxidation in one step. Its zero leaves out the coming together of HSO₅⁻ and H₃O⁺ from a dilute bath, whose free energy is +20 kJ/mol by ωB97M-V at 1 mol/L, from three waters round each. Its record lists a doubt.", "ωB97M-V": 125.6, "PBE0-D3(BJ)": 92.4, "r²SCAN-D4": 63.0, "LC-ωPBE-D3(BJ)": 138.5, "ωB97M-V in C-PCM": 137.4}, {"member": "ClO⁻, as an oxidant", "note": "Oxidation in one step. Its record lists a doubt.", "ωB97M-V": 113.1, "PBE0-D3(BJ)": 87.7, "r²SCAN-D4": 60.7, "LC-ωPBE-D3(BJ)": 135.6, "ωB97M-V in C-PCM": 118.8}], "agreement": {"margin": 4.0, "all methods": {"on_each_member's_sign": {"agree": 23, "disagree": 0}, "on_each_pair's_order": {"agree": 140, "disagree": 79, "too_close_to_tell": 34}}, "PBE0-D3(BJ) against ωB97M-V": {"on_each_member's_sign": {"agree": 23, "disagree": 0}, "on_each_pair's_order": {"agree": 180, "disagree": 31, "too_close_to_tell": 42}, "mean_difference": -14.3, "mean_absolute_difference_as_percent_of_the_mean_size": 10.5, "mean_absolute_difference_in_changes_between_members_as_percent_of_their_mean_size": 70.7}, "r²SCAN-D4 against ωB97M-V": {"on_each_member's_sign": {"agree": 23, "disagree": 0}, "on_each_pair's_order": {"agree": 170, "disagree": 42, "too_close_to_tell": 41}, "mean_difference": -33.9, "mean_absolute_difference_as_percent_of_the_mean_size": 23.5, "mean_absolute_difference_in_changes_between_members_as_percent_of_their_mean_size": 130.5}, "LC-ωPBE-D3(BJ) against ωB97M-V": {"on_each_member's_sign": {"agree": 23, "disagree": 0}, "on_each_pair's_order": {"agree": 191, "disagree": 15, "too_close_to_tell": 47}, "mean_difference": 11.9, "mean_absolute_difference_as_percent_of_the_mean_size": 8.4, "mean_absolute_difference_in_changes_between_members_as_percent_of_their_mean_size": 42.7}, "ωB97M-V in C-PCM against ωB97M-V": {"on_each_member's_sign": {"agree": 23, "disagree": 0}, "on_each_pair's_order": {"agree": 209, "disagree": 0, "too_close_to_tell": 44}, "mean_difference": 6.49, "mean_absolute_difference_as_percent_of_the_mean_size": 4.6, "mean_absolute_difference_in_changes_between_members_as_percent_of_their_mean_size": 28.9}, "CCSD(T) against ωB97M-V": {"on_each_member's_sign": {"agree": 2, "disagree": 0}, "on_each_pair's_order": {"agree": 1, "disagree": 0}, "mean_difference": 19.5, "mean_absolute_difference_as_percent_of_the_mean_size": 11.3, "mean_absolute_difference_in_changes_between_members_as_percent_of_their_mean_size": 1.3}}}, {"quantity": "the path's highest free energy above the separate reactants at 25 °C, in kJ/mol", "methods_and_checks": ["Each cluster is a free molecule, whose name gives the bond that breaks after a dash, or as atoms 1 and 2 of its SMILES, and one step's rate isn't a film's etch rate. The functionals' values are def2-TZVPD single points by PySCF 2.15.1, in SMD water unless another continuum is named, on B3LYP-D4's structures, which a learned potential proposed, and with B3LYP-D4's vibrations. Any CCSD(T) is Psi4 1.11's DLPNO, with MP2's correction to the basis limit and ωB97M-V's solvation. The separate reactants are the cluster alone, and the etchant with its waters, each at 1 mol/L but for water, which is pure. Every method's barrier is along the path whose top is the lowest found by ωB97M-V, though it may start from a minimum beside that path, and every method's highest free energy is on that same path, which needn't be the lowest by the other methods. These calculations missed their check against measurements. ωB97M-V's barriers are 13 kJ/mol (17%) off on average for molecules in water, and order 49 of 53 clearly different pairs rightly, but its differences are about as far off as the measured ones are large. Against films' etch rates it's 27 kJ/mol (30%) off for Si, Ge and their compounds, and 44 (54%) too low for metals' oxides. It orders only 24 of 35 clear pairs of films rightly, and wrongly makes nitride faster than silica in dilute HF, and Ge slower than Si in H₂O₂.", {"for": ["OH⁻", "H₃O⁺ (hydrolysis)", "water, helped by H₃PO₄", "water, helped by NH₃", "OH⁻ with N(CH₃)₄⁺"], "about": "Water's own path also runs in such a bath, so a barrier above water's doesn't mean that this etchant slows the step."}, {"for": ["HF with H₃O⁺", "F⁻ with NH₄⁺", "HF₂⁻ with NH₄⁺", "OH⁻ with N(CH₃)₄⁺", "H₂O₂ with HF, as an oxidant", "H₂O₂ with F⁻, as an oxidant", "H₂O₂ with NH₃, as an oxidant", "H₂O₂ with HCl, as an oxidant", "peracetic acid with HF, as an oxidant", "H₂SO₅, as an oxidant"], "about": "The etchant's parts start together, and the cost of bringing them together from a dilute bath is left out."}, {"for": ["H₂O₂, as an oxidant", "HO₂⁻, as an oxidant", "peracetic acid, as an oxidant", "H₂O₂ with HF, as an oxidant", "H₂O₂ with F⁻, as an oxidant", "H₂O₂ with NH₃, as an oxidant", "H₂O₂ with HCl, as an oxidant", "peracetic acid with HF, as an oxidant", "H₂SO₅, as an oxidant"], "about": "In our oxidations by peroxides, ωB97M-V is on average 14 kJ/mol (about 12% of the barrier) above CCSD(T) at 100 highest saddles whose O–O is over 1.7 Å, by up to 49, but on average level with it at 292 shorter ones. So a barrier with a long O–O is probably too high, and its choice between two mechanisms with unlike O–O lengths is unreliable."}, {"for": ["H₂O₂, as an oxidant", "HO₂⁻, as an oxidant", "peracetic acid, as an oxidant", "H₂O₂ with HF, as an oxidant", "H₂O₂ with F⁻, as an oxidant", "H₂O₂ with NH₃, as an oxidant", "H₂O₂ with HCl, as an oxidant", "peracetic acid with HF, as an oxidant", "H₂SO₅, as an oxidant", "ClO⁻, as an oxidant"], "about": "The products' complex is the lowest oxidised form that was found, which may lie further steps beyond the last saddle."}, {"for": ["ClO⁻, as an oxidant"], "about": "The search sought only the transfer of the oxidant's O, and not of its Cl, which may be much faster."}], "members": [{"member": "water", "ωB97M-V": 196.5, "PBE0-D3(BJ)": 187.9, "r²SCAN-D4": 181.5, "LC-ωPBE-D3(BJ)": 199.3, "CCSD(T)": 216.3, "ωB97M-V in C-PCM": 219.5}, {"member": "OH⁻", "ωB97M-V": 125.5, "PBE0-D3(BJ)": 119.3, "r²SCAN-D4": 113.0, "LC-ωPBE-D3(BJ)": 130.2, "ωB97M-V in C-PCM": 128.5}, {"member": "H₃O⁺ (hydrolysis)", "ωB97M-V": 151.1, "PBE0-D3(BJ)": 149.3, "r²SCAN-D4": 142.3, "LC-ωPBE-D3(BJ)": 156.5, "ωB97M-V in C-PCM": 152.8}, {"member": "HF", "ωB97M-V": 149.2, "PBE0-D3(BJ)": 146.0, "r²SCAN-D4": 134.9, "LC-ωPBE-D3(BJ)": 151.3, "CCSD(T)": 168.4, "ωB97M-V in C-PCM": 166.5}, {"member": "F⁻", "ωB97M-V": 183.2, "PBE0-D3(BJ)": 188.0, "r²SCAN-D4": 180.9, "LC-ωPBE-D3(BJ)": 195.7, "ωB97M-V in C-PCM": 184.7}, {"member": "HF₂⁻", "ωB97M-V": 148.7, "PBE0-D3(BJ)": 148.3, "r²SCAN-D4": 133.4, "LC-ωPBE-D3(BJ)": 157.7, "ωB97M-V in C-PCM": 149.1}, {"member": "HF with H₃O⁺", "ωB97M-V": 141.3, "PBE0-D3(BJ)": 141.4, "r²SCAN-D4": 130.8, "LC-ωPBE-D3(BJ)": 147.0, "ωB97M-V in C-PCM": 149.0}, {"member": "F⁻ with NH₄⁺", "ωB97M-V": 164.3, "PBE0-D3(BJ)": 158.1, "r²SCAN-D4": 148.7, "LC-ωPBE-D3(BJ)": 173.3, "ωB97M-V in C-PCM": 163.0}, {"member": "HF₂⁻ with NH₄⁺", "ωB97M-V": 135.4, "PBE0-D3(BJ)": 136.7, "r²SCAN-D4": 125.0, "LC-ωPBE-D3(BJ)": 139.4, "ωB97M-V in C-PCM": 143.8}, {"member": "water, helped by H₃PO₄", "ωB97M-V": 150.2, "PBE0-D3(BJ)": 147.5, "r²SCAN-D4": 140.6, "LC-ωPBE-D3(BJ)": 152.6, "ωB97M-V in C-PCM": 152.9}, {"member": "water, helped by NH₃", "ωB97M-V": 147.7, "PBE0-D3(BJ)": 134.0, "r²SCAN-D4": 126.3, "LC-ωPBE-D3(BJ)": 144.9, "ωB97M-V in C-PCM": 155.7}, {"member": "OH⁻ with N(CH₃)₄⁺", "ωB97M-V": 117.5, "PBE0-D3(BJ)": 121.8, "r²SCAN-D4": 120.5, "LC-ωPBE-D3(BJ)": 126.5, "ωB97M-V in C-PCM": 120.3}, {"member": "NH₂O⁻", "ωB97M-V": 134.0, "PBE0-D3(BJ)": 132.5, "r²SCAN-D4": 122.1, "LC-ωPBE-D3(BJ)": 139.8, "ωB97M-V in C-PCM": 135.7}, {"member": "H₂O₂, as an oxidant", "ωB97M-V": 161.7, "PBE0-D3(BJ)": 125.0, "r²SCAN-D4": 86.3, "LC-ωPBE-D3(BJ)": 183.8, "ωB97M-V in C-PCM": 166.6}, {"member": "HO₂⁻, as an oxidant", "ωB97M-V": 139.8, "PBE0-D3(BJ)": 114.1, "r²SCAN-D4": 77.7, "LC-ωPBE-D3(BJ)": 166.0, "ωB97M-V in C-PCM": 145.0}, {"member": "peracetic acid, as an oxidant", "ωB97M-V": 127.0, "PBE0-D3(BJ)": 97.9, "r²SCAN-D4": 65.3, "LC-ωPBE-D3(BJ)": 145.0, "ωB97M-V in C-PCM": 138.6}, {"member": "H₂O₂ with HF, as an oxidant", "ωB97M-V": 146.5, "PBE0-D3(BJ)": 114.5, "r²SCAN-D4": 78.7, "LC-ωPBE-D3(BJ)": 165.0, "ωB97M-V in C-PCM": 154.2}, {"member": "H₂O₂ with F⁻, as an oxidant", "ωB97M-V": 173.4, "PBE0-D3(BJ)": 140.1, "r²SCAN-D4": 98.5, "LC-ωPBE-D3(BJ)": 200.9, "ωB97M-V in C-PCM": 173.6}, {"member": "H₂O₂ with NH₃, as an oxidant", "ωB97M-V": 152.2, "PBE0-D3(BJ)": 122.9, "r²SCAN-D4": 88.1, "LC-ωPBE-D3(BJ)": 171.8, "ωB97M-V in C-PCM": 166.9}, {"member": "H₂O₂ with HCl, as an oxidant", "ωB97M-V": 125.2, "PBE0-D3(BJ)": 105.1, "r²SCAN-D4": 75.3, "LC-ωPBE-D3(BJ)": 144.7, "ωB97M-V in C-PCM": 125.7}, {"member": "peracetic acid with HF, as an oxidant", "ωB97M-V": 127.3, "PBE0-D3(BJ)": 97.6, "r²SCAN-D4": 63.6, "LC-ωPBE-D3(BJ)": 145.3, "ωB97M-V in C-PCM": 137.4}, {"member": "H₂SO₅, as an oxidant", "ωB97M-V": 125.6, "PBE0-D3(BJ)": 92.4, "r²SCAN-D4": 63.0, "LC-ωPBE-D3(BJ)": 138.5, "ωB97M-V in C-PCM": 137.4}, {"member": "ClO⁻, as an oxidant", "ωB97M-V": 113.1, "PBE0-D3(BJ)": 87.7, "r²SCAN-D4": 60.7, "LC-ωPBE-D3(BJ)": 135.6, "ωB97M-V in C-PCM": 118.8}], "agreement": {"margin": 4.0, "all methods": {"on_each_member's_sign": {"agree": 23, "disagree": 0}, "on_each_pair's_order": {"agree": 140, "disagree": 79, "too_close_to_tell": 34}}, "PBE0-D3(BJ) against ωB97M-V": {"on_each_member's_sign": {"agree": 23, "disagree": 0}, "on_each_pair's_order": {"agree": 180, "disagree": 31, "too_close_to_tell": 42}, "mean_difference": -14.3, "mean_absolute_difference_as_percent_of_the_mean_size": 10.5, "mean_absolute_difference_in_changes_between_members_as_percent_of_their_mean_size": 70.7}, "r²SCAN-D4 against ωB97M-V": {"on_each_member's_sign": {"agree": 23, "disagree": 0}, "on_each_pair's_order": {"agree": 170, "disagree": 42, "too_close_to_tell": 41}, "mean_difference": -33.9, "mean_absolute_difference_as_percent_of_the_mean_size": 23.5, "mean_absolute_difference_in_changes_between_members_as_percent_of_their_mean_size": 130.5}, "LC-ωPBE-D3(BJ) against ωB97M-V": {"on_each_member's_sign": {"agree": 23, "disagree": 0}, "on_each_pair's_order": {"agree": 191, "disagree": 15, "too_close_to_tell": 47}, "mean_difference": 11.9, "mean_absolute_difference_as_percent_of_the_mean_size": 8.4, "mean_absolute_difference_in_changes_between_members_as_percent_of_their_mean_size": 42.7}, "ωB97M-V in C-PCM against ωB97M-V": {"on_each_member's_sign": {"agree": 23, "disagree": 0}, "on_each_pair's_order": {"agree": 209, "disagree": 0, "too_close_to_tell": 44}, "mean_difference": 6.49, "mean_absolute_difference_as_percent_of_the_mean_size": 4.6, "mean_absolute_difference_in_changes_between_members_as_percent_of_their_mean_size": 28.9}, "CCSD(T) against ωB97M-V": {"on_each_member's_sign": {"agree": 2, "disagree": 0}, "on_each_pair's_order": {"agree": 1, "disagree": 0}, "mean_difference": 19.5, "mean_absolute_difference_as_percent_of_the_mean_size": 11.3, "mean_absolute_difference_in_changes_between_members_as_percent_of_their_mean_size": 1.3}}}, {"quantity": "the free energy of the whole reaction with the neutral reagent, between separate molecules with no explicit water at 25 °C, in kJ/mol", "methods_and_checks": ["Each cluster is a free molecule, whose name gives the bond that breaks after a dash, or as atoms 1 and 2 of its SMILES, and one step's rate isn't a film's etch rate. The functionals' values are def2-TZVPD single points by PySCF 2.15.1, in SMD water unless another continuum is named, on B3LYP-D4's structures, which a learned potential proposed, and with B3LYP-D4's vibrations. Any CCSD(T) is Psi4 1.11's DLPNO, with MP2's correction to the basis limit and ωB97M-V's solvation. The separate reactants are the cluster alone, and the etchant with its waters, each at 1 mol/L but for water, which is pure.", "Against eight measured equilibria, ωB97M-V's net reactions are 28 kJ/mol (109%) too favourable for the four in which HF replaces a borate's OH, and 6 (47%) off on average for the rest.", {"for": ["HF"], "about": "Against the NBS tables (Wagman et al., J. Phys. Chem. Ref. Data 11, Suppl. 2, 1982), ωB97M-V in SMD hydrates a lone HF 14 kJ/mol (43%) too weakly, and a water 4 kJ/mol (16%) too strongly, which by itself makes the side with HF too high."}], "members": [{"member": "water", "ωB97M-V": 17.2, "PBE0-D3(BJ)": 22.4, "r²SCAN-D4": 12.1, "LC-ωPBE-D3(BJ)": 21.8, "CCSD(T)": 21.6, "ωB97M-V in C-PCM": 13.3}, {"member": "HF", "ωB97M-V": -15.0, "PBE0-D3(BJ)": -6.5, "r²SCAN-D4": -20.0, "LC-ωPBE-D3(BJ)": -8.9, "CCSD(T)": -5.6, "ωB97M-V in C-PCM": -17.6}, {"member": "H₂O₂, as an oxidant", "ωB97M-V": -340.3, "PBE0-D3(BJ)": -335.9, "r²SCAN-D4": -337.1, "LC-ωPBE-D3(BJ)": -340.2, "CCSD(T)": -348.8, "ωB97M-V in C-PCM": -334.3}, {"member": "peracetic acid, as an oxidant", "ωB97M-V": -343.7, "PBE0-D3(BJ)": -336.9, "r²SCAN-D4": -330.9, "LC-ωPBE-D3(BJ)": -344.6, "CCSD(T)": -349.4, "ωB97M-V in C-PCM": -335.7}, {"member": "H₂SO₅, as an oxidant", "ωB97M-V": -362.5, "PBE0-D3(BJ)": -357.9, "r²SCAN-D4": -351.6, "LC-ωPBE-D3(BJ)": -365.9, "CCSD(T)": -368.6, "ωB97M-V in C-PCM": -355.6}], "agreement": {"margin": 4.0, "all methods": {"on_each_member's_sign": {"agree": 5, "disagree": 0}, "on_each_pair's_order": {"agree": 9, "disagree": 1}}, "PBE0-D3(BJ) against ωB97M-V": {"on_each_member's_sign": {"agree": 5, "disagree": 0}, "on_each_pair's_order": {"agree": 9, "disagree": 0, "too_close_to_tell": 1}, "mean_difference": 5.9, "mean_absolute_difference_as_percent_of_the_mean_size": 2.7, "mean_absolute_difference_in_changes_between_members_as_percent_of_their_mean_size": 1.0}, "r²SCAN-D4 against ωB97M-V": {"on_each_member's_sign": {"agree": 5, "disagree": 0}, "on_each_pair's_order": {"agree": 9, "disagree": 0, "too_close_to_tell": 1}, "mean_difference": 3.36, "mean_absolute_difference_as_percent_of_the_mean_size": 3.4, "mean_absolute_difference_in_changes_between_members_as_percent_of_their_mean_size": 4.8}, "LC-ωPBE-D3(BJ) against ωB97M-V": {"on_each_member's_sign": {"agree": 5, "disagree": 0}, "on_each_pair's_order": {"agree": 9, "disagree": 0, "too_close_to_tell": 1}, "mean_difference": 1.3, "mean_absolute_difference_as_percent_of_the_mean_size": 1.4, "mean_absolute_difference_in_changes_between_members_as_percent_of_their_mean_size": 2.3}, "CCSD(T) against ωB97M-V": {"on_each_member's_sign": {"agree": 5, "disagree": 0}, "on_each_pair's_order": {"agree": 9, "disagree": 0, "too_close_to_tell": 1}, "mean_difference": -1.3, "mean_absolute_difference_as_percent_of_the_mean_size": 3.2, "mean_absolute_difference_in_changes_between_members_as_percent_of_their_mean_size": 4.3}, "ωB97M-V in C-PCM against ωB97M-V": {"on_each_member's_sign": {"agree": 5, "disagree": 0}, "on_each_pair's_order": {"agree": 9, "disagree": 0, "too_close_to_tell": 1}, "mean_difference": 2.88, "mean_absolute_difference_as_percent_of_the_mean_size": 2.5, "mean_absolute_difference_in_changes_between_members_as_percent_of_their_mean_size": 3.1}}}]}